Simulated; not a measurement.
{"formula": "YMnW2O8", "space_group": "P-1", "property": "effective masses", "method": {"name": "r²SCAN+U without spin–orbit coupling or phonons, as the bare bands' conductivity masses, averaged over each edge's carriers at 300 K", "program": "The DFT code and BoltzTraP2 26.3.1"}, "notes": ["A carrier's mass is the harmonic mean over directions.", "The distance to the next band is the least at one k-point, among the states within 0.1 eV of the edge.", "Spin–orbit coupling on its heavy atoms can change the masses markedly.", "The moments are held in their order, which a real crystal may have lost at 300 K. Another order, even of nearly the same energy, can halve or double a heavy mass.", "Values are capped at 50 mₑ. A heavier mass is only rough, and the interpolation's noise can make it far too light.", "These masses can depend strongly on the U, and with the same U two codes differed by a quarter in one of our tests. Real carriers in such a crystal may hop as small polarons, which are left out.", "The remaining notes are on the crystal's structure and ground state.", "The gap in r²SCAN+U may be too narrow, but a U on Mo or W can also open a gap in a crystal that is really a metal.", "The magnetic orders were compared without spin–orbit coupling, which is strong on W, and can change which is lowest.", "r²SCAN+U can choose the wrong magnetic order, or give one to a crystal that really has none."], "caution": "Some of these results are doubtful; see the notes after them.", "values": {"electron_mass_mₑ": 5.6, "electron_masses_by_direction_mₑ": {"at 18° from b": 3.6, "at 18° from the normal to the bc plane": 4.2, "normal to the ab plane": "over 50"}, "electron_density_of_states_mass_mₑ": 6.3, "effective_density_of_conduction_states_at_300_K_per_cm3": 4e+20, "distance_to_the_next_conduction_band_of_its_spin_eV": 0.03, "hole_mass_mₑ": 9.3, "hole_masses_by_direction_mₑ": {"at 13° from the normal to the ac plane": 5.8, "at 14° from the normal to the bc plane": 8.3, "at 3° from c": 35}, "hole_density_of_states_mass_mₑ": 6.1, "effective_density_of_valence_states_at_300_K_per_cm3": 3.8e+20, "distance_to_the_next_valence_band_of_its_spin_eV": 0.49}, "structure": {"cell": {"a": 5.066, "b": 5.728, "c": 10.085, "alpha": 91.88, "beta": 94.62, "gamma": 91.03}, "sites": [["Y", "2i", 0.2226, 0.2945, 0.2383], ["Mn", "2i", 0.2521, 0.2848, 0.7647], ["W", "2i", 0.2493, 0.8168, 0.0091], ["W", "2i", 0.2512, 0.8185, 0.4961], ["O", "2i", 0.0258, 0.0561, 0.8808], ["O", "2i", 0.0429, 0.1036, 0.4028], ["O", "2i", 0.0876, 0.6241, 0.3716], ["O", "2i", 0.1329, 0.5865, 0.8788], ["O", "2i", 0.3789, 0.6238, 0.1425], ["O", "2i", 0.4025, 0.6289, 0.6142], ["O", "2i", 0.4599, 0.1066, 0.1006], ["O", "2i", 0.4621, 0.0986, 0.6067]], "relaxed_in": "r²SCAN+U (U = 1.7 eV on Mn and 3 eV on W)", "starting_structure": "a calculated one from the Materials Project"}, "ground_state": {"method": "r²SCAN+U", "program": "dft", "energy_above_hull_meV_per_atom": 31, "magnetic_order": "antiferromagnetic"}, "notes_on_the_results": {"notes": ["Electrons: 3.62 mₑ at 18° from b, 4.19 at 18° from the normal to the bc plane and 50 normal to the ab plane, with a harmonic mean of 5.61. Their density-of-states mass, with all bands and valleys, is 6.35 mₑ. At the edge's own wavevector, the next band of its spin lies 0.10 eV higher. Among the states within 0.1 eV of the edge, that vertical distance falls to about 0.03 eV.", "The magnetic cell is twice as large as the crystal's primitive cell. That folds the bands, so the next band can be the same one, brought from another wavevector.", "The remaining notes are on the crystal's structure and ground state.", "In rougher runs, whose k-points may differ, another magnetic order has nearly the lowest one's energy, and a gap in r²SCAN+U that is about 0.3 eV narrower.", "A U works against bonds between atoms of Mo or W, and favours moments in their place: in our tests with r²SCAN, it removed the pairs of MoO₂'s measured structure, and took the real La₂Mo₂O₇ from 9 to 67 meV per atom above the hull. Here such atoms have moments and lie near enough to bond, so those moments, the structure and any gap may be false, and the crystal may seem more stable than it is."], "on_the_method": {"known_error": "We have no test on magnets or on bands as narrow as its electrons' and holes', whose masses depend strongly on the functional and the U, and whose real carriers often hop as small polarons."}}, "run_times": {"this_property": ["r²SCAN+U single point with band energies, 6 runs (48 atoms, 80 k-points, spin-polarised): from 43 s (bands at 1 k-point) to 6.5 min (bands at 320 k-points) on 16 vCPUs (AMD EPYC), summing to 21 min.", "BoltzTraP2, band interpolation and Boltzmann transport (48 atoms, 12 bands, 500 irreducible k-points): 6 s on 4 vCPUs (Intel Xeon).", "Together these used 5.7 vCPU-hours."]}}